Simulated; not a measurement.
{"formula": "CaLaFeSbO6", "space_group": "P1", "property": "orbital make-up of the electronic states", "method": {"name": "r²SCAN+U (U = 2.5 eV on Fe), with Löwdin's projections of the states", "program": "our DFT code", "known_error": "In our tests on eleven compounds of Cr to Ni, VASP's U, which acts on other orbitals than our DFT code's, gave the d states 1 to 9 points more of the valence edge, in one made the lowest empty state another band's, and moved the d states' centre up by up to 0.4 eV and the anion's p down by up to 0.6 in the five where those were compared, while another choice of orbitals often changes a share by 10 to 60% of itself."}, "notes": ["Our DFT code projects the states on free atoms' orbitals, made orthogonal by Löwdin's method, and our own script averages over energy, so counts and shares are approximate.", "A shell's centre is the mean energy of the middle 80% of its filled states, over all its element's atoms, and its marks are the means around their 10% and 90% points. Its count includes its share of the bonds, so a formally empty shell has one too.", "What a shell has below the lowest energy that is counted, as in the 2s bands of N, O and F, is left out, so its count can be short.", "Energies are from the valence-band top, and states are counted down to −12 eV, or −17 for Sb 5s. A shell may have gaps between its marks, so its centre is a mean and needn't be a level. Weight in a distant band can pull a mark far out, and the centre too.", "The U lowers the filled states of the shell that it acts on and raises the empty ones, so these figures depend on its size.", "The shares of the highest filled and the lowest empty state are means over any states that are degenerate with them. Those within 0.3 eV can differ, since a flatter band nearby can outweigh that state.", "The empty d shell of Ca is projected on for the shares, and not for the counts.", "The d shells of Ca and La are wide enough to take in part of the neighbours' states, so their weight in the filled states can be too high.", "The f shell of La is empty in the free atom, so its count is mixed in from other states, and its weight in the filled states depends much on the projection.", "r²SCAN puts the empty f levels of La too low, so their share of the lowest empty states can be too high.", "These states are calculated without spin–orbit coupling, which would split Sb 5p.", "The remaining notes are on the crystal's structure and ground state.", "In our tests on oxides, the gap in r²SCAN with a U missed measured ones by 0.5 eV on average, and was about as often too wide as too narrow.", "r²SCAN+U can choose the wrong magnetic order, or give one to a crystal that really has none."], "caution": "Some of these results are doubtful; see the notes after them.", "structure": {"cell": {"a": 5.555, "b": 5.691, "c": 8.011, "alpha": 90.35, "beta": 90.38, "gamma": 91.66}, "sites": [["Ca", "1a", 0, 0, 0], ["Ca", "1a", 0.4909, 0.3951, 0.4963], ["La", "1a", 0.0164, 0.903, 0.4952], ["La", "1a", 0.5282, 0.4922, 0.9955], ["Fe", "1a", 0.0116, 0.4474, 0.2477], ["Fe", "1a", 0.5119, 0.9473, 0.7467], ["Sb", "1a", 0.0128, 0.4461, 0.7458], ["Sb", "1a", 0.5088, 0.9494, 0.245], ["O", "1a", 0.1054, 0.411, 0.9843], ["O", "1a", 0.208, 0.1707, 0.6902], ["O", "1a", 0.2272, 0.1438, 0.2922], ["O", "1a", 0.305, 0.6474, 0.6974], ["O", "1a", 0.3141, 0.6569, 0.2977], ["O", "1a", 0.4106, 0.9192, 0.0079], ["O", "1a", 0.5991, 0.9827, 0.4839], ["O", "1a", 0.7108, 0.2373, 0.1976], ["O", "1a", 0.7257, 0.2396, 0.7941], ["O", "1a", 0.7947, 0.7578, 0.1978], ["O", "1a", 0.8252, 0.7278, 0.8039], ["O", "1a", 0.908, 0.4774, 0.5096]], "relaxed_in": "r²SCAN+U (U = 2.5 eV on Fe)", "starting_structure": "a calculated one from the Materials Project"}, "values": {"filled_shells": {"La 5d": {"electrons_per_atom": 1.2, "centre_eV": -4.22, "lower_mark_eV": -6.4, "upper_mark_eV": -2.7}, "La 4f": {"electrons_per_atom": 0.2, "centre_eV": -3.29, "lower_mark_eV": -5.7, "upper_mark_eV": -2.0}, "Fe 3d": {"electrons_per_atom": 6.2, "centre_eV": -3.41, "lower_mark_eV": -5.9, "upper_mark_eV": -0.4}, "Sb 5s": {"electrons_per_atom": 0.7, "centre_eV": -9.35, "lower_mark_eV": -9.8, "upper_mark_eV": -7.4}, "Sb 5p": {"electrons_per_atom": 1.0, "centre_eV": -6.1, "lower_mark_eV": -6.8, "upper_mark_eV": -4.0}, "O 2p": {"electrons_per_atom": 5.1, "centre_eV": -3.71, "lower_mark_eV": -6.4, "upper_mark_eV": -2.2}}, "shares_within_0.3_eV_of_the_valence_band_top_percent": {"Fe 3d": 86, "O 2p": 11, "La 5d": 1, "the rest": 1}, "shares_within_0.3_eV_of_the_conduction_band_bottom_percent": {"Sb 5s": 23, "O 2p": 22, "La 4f": 3, "Fe 3d": 2, "La 5d": 1, "the rest": 48}, "shares_of_the_highest_filled_state_percent": {"Fe 3d": 81, "O 2p": 17, "Sb 5s": 1, "La 4f": 1, "the rest": 1}, "shares_of_the_lowest_empty_state_percent": {"Sb 5s": 22, "O 2p": 20, "La 4f": 2, "Fe 3d": 1, "the rest": 55}}, "ground_state": {"method": "r²SCAN+U", "program": "our DFT code", "energy_above_hull_meV_per_atom": 21, "magnetic_order": "antiferromagnetic"}, "notes_on_the_results": {"notes": ["The rest of the states lies in shells that aren't named, such as most elements' outer s, or in no orbital, as between the atoms. At the conduction-band bottom it is so large that the named shells are a poor description. Most metals' empty p shells aren't projected on, so their neighbours' counts and shares take in part of that weight.", "The remaining notes are on the crystal's structure and ground state.", "The electrons with a U may settle in several states, and this is the lowest that a search found in this cell."]}, "run_times": {"this_property": ["Our DFT code, r²SCAN+U single point with density of states, 2 runs (40 atoms, 36 k-points, 7×7×7 k-mesh for the density of states, spin-polarised): 8.3 to 8.6 min each on 16 vCPUs (AMD EPYC).", "Of these, the runs added for the analysis of the shells (methods run: r²SCAN+U) used 2.3 vCPU-hours.", "Of these, the runs added for the analysis of the band edges (methods run: r²SCAN+U) used 2.2 vCPU-hours.", "A calculation may also rest on runs that weren't added for it."]}}